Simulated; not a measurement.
{"formula": "MnAu3", "space_group": "P4/mmm", "property": "magnetocrystalline anisotropy and orbital moments", "method": {"name": "r²SCAN with spin–orbit coupling, in the projected form, by second variation, summed by tetrahedra", "program": "dft", "known_error": "On 20 ferromagnetic metals in our tests, given their measured structures and orders, it had the measured easy direction for 16 and the anisotropy constant within a factor of two for 10, but another order can reverse its sign. r²SCAN has no unique form for spins that can tilt. On 60 random magnets with small cells, in the DFT code but with smearing, older PAW data and coarser k-meshes, the spin–orbit part in its multicollinear form, which we trust less, differed from the projected form's by a median of 21%, and had the other sign for 6. In the projected form, second variation came within 10% of self-consistent runs for 56 of the 58 of those that had both."}, "notes": ["With so heavy an element, second variation can be a third off a self-consistent result.", "The anisotropy is for 0 K, and includes the dipolar energy. We haven't tested the orbital moments against measurements.", "An element's sites are numbered as they come in the structure.", "The remaining notes are on the crystal's structure and ground state.", "r²SCAN can give a metal moments that are too large, or that the real one lacks, and can choose the wrong order."], "values": {"anisotropy_constant_MJ_per_m3": -1.15, "anisotropy_energy_meV_per_magnetic_atom": -0.49, "easy_plane_at_right_angles_to": "c", "direction_is_clear_of_the_k_point_error": true, "orbital_moments_μB": {"spins along c": {"Mn": 0.007, "Au2": 0.016}, "spins along b": {"Mn": -0.002, "Au2": 0.02}}}, "structure": {"cell": {"a": 3.422, "c": 5.847}, "sites": [["Mn", "1a", 0, 0, 0], ["Au", "1b", 0, 0, 0.5], ["Au", "2h", 0.5, 0.5, 0.2404]], "relaxed_in": "r²SCAN", "starting_structure": "a calculated one from the Alexandria database"}, "ground_state": {"method": "r²SCAN", "program": "dft", "energy_above_hull_meV_per_atom": 25, "magnetic_order": "antiferromagnetic"}, "notes_on_the_results": {"notes": ["In the calculated order, spins are parallel out to 4.84 Å, and opposed in all of the Mn–Mn pairs at 5.85 Å and in all at 6.77 Å. The real crystal's pattern can be another.", "Spin–orbit coupling is added to the collinear state by second variation. In r²SCAN the spin moments within atomic spheres are Mn ±4.25, Au2 ±0.05 μB.", "The spins lie in the plane at right angles to c. Along c they cost 0.49 meV per magnetic atom more, so K = −1.15 MJ/m³, to within about 0.05 from the k-points and how they are summed.", "In meV per magnetic atom, the energy along b less that along c is made of −0.328 from spin–orbit coupling in second variation with smearing, +0.006 from removing the smearing and −0.171 from the dipolar fields between the atoms (without a sample's shape). Half the change in each element's spin–orbit energy is Mn −0.047, Au −0.221. That splits what two elements cause together equally between them, and would add up to the first part if second order were exact.", "Orbital moments are means over a site's atoms, projected on orthogonalised (Löwdin) atomic orbitals, in second variation, and positive where parallel to the atom's spin.", "The dipolar part is summed over the spin density of the run without spin–orbit coupling. It leaves out each atom's field on itself, taking an atom to be all the points that lie nearest to it.", "In its projected form, r²SCAN sees the spin density only along the direction that is being tested, so a tilt of the spins away from that direction has no exchange field.", "The finest k-mesh has 8,748 points. The directions' energies are summed on it by tetrahedra, which have no smearing but converge more slowly with the k-mesh. The density, the spin and orbital moments and the elements' shares have a Gaussian smearing of 0.1 eV. The PAW data and the cutoff, of 528 eV, are the defaults of the DFT code.", "The remaining notes are on the crystal's structure and ground state.", "The crystal's relaxation began in space group Pmmm with 4 atoms in the primitive cell, and ended within 0.03 Å of the higher symmetry of space group P4/mmm.", "Another structure of this formula, one from OQMD in space group Pmmn, lies 15 meV per atom below the crystal."]}, "run_times": {"this_property": ["r²SCAN single point (8 atoms, 324 k-points, spin-polarised): 30 s on 4 vCPUs (Intel Xeon).", "NumPy and SciPy, dipolar sum over the spin density: 6 s on 4 vCPUs (Intel Xeon).", "r²SCAN single point with force-theorem magnetic anisotropy, continued from the converged state, 2 runs (8 atoms, 324 k-points, spin-polarised): 5.9 min (2,592-point k-mesh for the non-self-consistent bands) and 13 min (8,748-point k-mesh for the non-self-consistent bands) on 4 vCPUs (Intel Xeon).", "Together these used 78 vCPU-minutes."]}}